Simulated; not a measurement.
{"formula": "TiNb2O6", "space_group": "C2", "property": "orbital make-up of the electronic states", "method": {"name": "r²SCAN+U (U = 1.4 eV on Ti), with Löwdin's projections of the states", "program": "our DFT code", "known_error": "In our tests on eleven compounds of Cr to Ni, VASP's U, which acts on other orbitals than our DFT code's, gave the d states 1 to 9 points more of the valence edge, in one made the lowest empty state another band's, and moved the d states' centre up by up to 0.4 eV and the anion's p down by up to 0.6 in the five where those were compared, while another choice of orbitals often changes a share by 10 to 60% of itself."}, "notes": ["Our DFT code projects the states on free atoms' orbitals, made orthogonal by Löwdin's method, and our own script averages over energy, so counts and shares are approximate.", "A shell's centre is the mean energy of the middle 80% of its filled states, over all its element's atoms, and its marks are the means around their 10% and 90% points. Its count includes its share of the bonds, so a formally empty shell has one too.", "What a shell has below the lowest energy that is counted, as in the 2s bands of N, O and F, is left out, so its count can be short.", "Energies are from the Fermi level, and states are counted down to −12 eV. A shell may have gaps between its marks, so its centre is a mean and needn't be a level. Weight in a distant band can pull a mark far out, and the centre too.", "The U lowers the filled states of the shell that it acts on and raises the empty ones, so these figures depend on its size.", "Densities of states are of both spins, and are converged to about 5%, except beside narrow peaks and in dips. Those at the Fermi level are averaged over about 0.1 eV, so beside a steep edge they take in its tail.", "The rest of the states lies in shells that aren't named, such as most elements' outer s, or in no orbital, as between the atoms. Most metals' empty p shells aren't projected on, so their neighbours' counts and shares take in part of that weight.", "The remaining notes are on the crystal's structure and ground state.", "r²SCAN+U can choose the wrong magnetic order, or give one to a crystal that really has none.", "A U can give moments to a compound with one d electron that really has none, as it does the metal SrVO₃, and VO₂, whose ions really pair.", "With a U, an order of the d orbitals can distort a crystal far more than it really does."], "caution": "The crystal's structure or ground state is in some doubt; see the notes after the results.", "values": {"filled_shells": {"Ti 3d": {"electrons_per_atom": 2.1, "centre_eV": -4.13, "lower_mark_eV": -7.7, "upper_mark_eV": -0.6}, "Nb 4d": {"electrons_per_atom": 2.6, "centre_eV": -6.23, "lower_mark_eV": -8.2, "upper_mark_eV": -0.7}, "O 2p": {"electrons_per_atom": 4.9, "centre_eV": -5.82, "lower_mark_eV": -7.9, "upper_mark_eV": -4.1}}, "states_at_the_fermi_level_per_eV_per_atom": 0.23, "mean_states_per_eV_per_atom_in_ranges_from_the_fermi_level": {"−1.5 to 0 eV": 0.15, "−0.3 to 0 eV": 0.14, "0 to 0.3 eV": 0.39, "0 to 1.5 eV": 0.67}, "shares_at_the_fermi_level_percent": {"Nb 4d": 69, "Ti 3d": 17, "O 2p": 11, "the rest": 3}, "states_at_the_fermi_level_per_eV_per_atom_of_its_element": {"Ti 3d": 0.35, "Nb 4d": 0.71, "O 2p": 0.039}}, "structure": {"cell": {"a": 15.148, "b": 8.65, "c": 4.65, "beta": 91.42}, "sites": [["Ti", "2a", 0, 0, 0], ["Ti", "4c", 0.1677, 0.4769, 0.5112], ["Nb", "2a", 0, 0.3621, 0], ["Nb", "2b", 0, 0.6944, 0.5], ["Nb", "4c", 0.1543, 0.1553, 0.5047], ["Nb", "4c", 0.1793, 0.811, 0.9998], ["O", "4c", 0.0549, 0.5024, 0.2733], ["O", "4c", 0.0555, 0.1724, 0.2407], ["O", "4c", 0.0584, 0.8256, 0.2389], ["O", "4c", 0.1023, 0.3186, 0.7579], ["O", "4c", 0.1103, 0.6614, 0.7406], ["O", "4c", 0.1125, 0.9843, 0.7862], ["O", "4c", 0.22, 0.9798, 0.2731], ["O", "4c", 0.2214, 0.3136, 0.2446], ["O", "4c", 0.2239, 0.6528, 0.265]], "relaxed_in": "r²SCAN+U (U = 1.4 eV on Ti)", "starting_structure": "a calculated one from the Alexandria database"}, "ground_state": {"method": "r²SCAN+U", "program": "our DFT code", "energy_above_hull_meV_per_atom": 45, "magnetic_order": "antiferromagnetic"}, "notes_on_the_results": {"notes": ["Within 1.5 eV of the Fermi level the density of states, per eV and atom and averaged over about 0.1 eV, is highest (0.77) at +1.40 eV. Unaveraged, it is under 0.002, as in a gap or a very light band, from about −3.68 to −1.18 eV.", "The remaining notes are on the crystal's structure and ground state.", "The crystal's relaxation began in space group P321 with 27 atoms in the primitive cell, and didn't keep that symmetry.", "The electrons with a U may settle in several states, and this is the lowest that a search found in this cell.", "The crystal comes out as a metal with its U, which suits insulators: a U favours moments, and an order of charges or orbitals that would open a gap can be missed."]}, "run_times": {"this_property": ["Our DFT code, r²SCAN+U single point with density of states (54 atoms, 96 k-points, 560-point k-mesh for the density of states, spin-polarised): 32 min on 16 vCPUs (AMD EPYC)."]}}